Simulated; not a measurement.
{"formula": "Rb4ZnSi2O7", "space_group": "P-1", "property": "relaxed structure and formation energy", "method": {"name": "r²SCAN", "program": "dft", "known_error": "On oxides and halides in our tests, it missed measured formation enthalpies by 0.07 eV per atom and volumes by 1% on average. Its competing phases and elements may have used any of our builds. Put on one zero, their energies agreed within 0.13 meV per atom in nine of ten, but about one magnetic run in fifty ended in another state."}, "notes": ["A learned potential took the relaxation's first steps, and DFT finished it. No distortion of lower symmetry was looked for, except any that an order of spins or orbitals brings, so the crystal may be unstable against one.", "The hull is built from a list of measured and predicted phases of these elements, in the same method. Most of those were relaxed by a learned potential and then loosely by DFT, which in a few left the potential's cell as it was.", "A label such as Rb1 counts that element's sites, in the structure's order.", "The formation energy is relative to bcc Rb, hcp Zn, diamond Si and O₂ molecules.", "Our list of phases has no other structure of this formula, so none was compared.", "The gap in r²SCAN is typically 20 to 30% too narrow, by our tests."], "structure": {"cell": {"a": 6.365, "b": 6.985, "c": 7.131, "alpha": 113.31, "beta": 101.37, "gamma": 106.73}, "sites": [["Rb", "2i", 0.1847, 0.4295, 0.7804], ["Rb", "2i", 0.4191, 0.9533, 0.7154], ["Zn", "1a", 0, 0, 0], ["Si", "2i", 0.2841, 0.4217, 0.2761], ["O", "1h", 0.5, 0.5, 0.5], ["O", "2i", 0.0345, 0.2641, 0.2753], ["O", "2i", 0.2891, 0.6444, 0.2596], ["O", "2i", 0.3177, 0.2325, 0.0676]], "relaxed_in": "r²SCAN", "before_relaxation": {"source": "a calculated one from the Open Quantum Materials Database", "space_group": "P-1", "cell": {"a": 6.302, "b": 6.985, "c": 7.105, "alpha": 113.51, "beta": 101.17, "gamma": 106.61}, "sites": [["Rb", "2i", 0.1825, 0.4193, 0.7745], ["Rb", "2i", 0.4247, 0.9535, 0.7177], ["Zn", "1a", 0, 0, 0], ["Si", "2i", 0.2827, 0.4252, 0.2752], ["O", "1h", 0.5, 0.5, 0.5], ["O", "2i", 0.0291, 0.2679, 0.2763], ["O", "2i", 0.2893, 0.6505, 0.2598], ["O", "2i", 0.32, 0.2358, 0.0643]]}}, "values": {"formation_energy_eV_per_atom": -2.328, "energy_above_hull_meV_per_atom": 63, "cohesive_energy_eV_per_atom": 4.73, "band_gap_eV": 3.14, "gap_is_direct": false, "least_direct_gap_eV": 3.29, "density_g_per_cm3": 3.66, "volume_Å3_per_atom": 18.63, "magnetic_order": "none", "dimensions_of_bonding": 3, "is_polar": false, "nearest_neighbours_Å": {"Si–O": 1.6, "Zn–O": 2.01, "Rb–O": 2.8}, "neighbours": {"Rb1": "7 O at 2.84 to 3.17 Å [1 more O at 3.58 Å]", "Rb2": "6 O at 2.80 to 3.17 Å", "Zn": "4 O (2 at 2.01 and 2 at 2.02 Å) [ZnO₄ square, angles 79 to 101°]", "Si": "4 O (1 at 1.60, 2 at 1.65 and 1 at 1.66 Å) [SiO₄ tetrahedron, angles 101 to 115°]", "O1": "2 Si at 1.66 Å (180° apart) and 4 Rb at 3.17 Å", "O2": "1 Si at 1.65 Å, 1 Zn at 2.01 Å (Si–O–Zn 90°) and 3 Rb (1 at 2.88, 1 at 2.98 and 1 at 3.15 Å)", "O3": "1 Si at 1.60 Å and 4 Rb at 2.80 to 2.97 Å", "O4": "1 Si at 1.65 Å, 1 Zn at 2.02 Å (Si–O–Zn 90°) and 4 Rb at 2.83 to 3.02 Å"}, "shortest_distances_of_other_pairs_Å": {"Zn–Si": 2.6, "Si–Si": 3.32, "Rb–Si": 3.39, "Rb–Rb": 3.66, "Rb–Zn": 3.67}, "lowest_mixture_of_other_formulas": [{"formula": "Rb2ZnSiO4", "space_group": "Pca2_1", "share_of_atoms": 0.571, "formation_energy_eV_per_atom": -2.31, "structure_is_by_analogy": true}, {"formula": "Rb2SiO3", "space_group": "P2_1/c", "share_of_atoms": 0.429, "formation_energy_eV_per_atom": -2.498, "structure_is_from": "the Materials Project"}], "energy_above_that_mixture_meV_per_atom": 63}, "notes_on_the_results": {"notes": ["Through its 4 O, Zn shares edges with 2 Si. Through its 4 O, Si shares an edge with 1 Zn, and a corner with 1 Si (Si–O–Si 180°). That count leaves out Rb.", "No moments survive from a start with parallel spins.", "The band gap is indirect, from the zone-boundary point k = (0, 0, 0.5) to Γ. The least direct gap lies at Γ. Here k is in the reciprocal axes of the conventional cell."]}, "run_times": {"relaxation_and_ground_state": ["The learned potential PET-MAD, first guess at the structure, which DFT may not use (14 atoms): 16 s on 4 vCPUs (Intel Xeon).", "r²SCAN single point, 2 runs (14 atoms): 6 s (48 k-points, spin-polarised) and 13 s (180 k-points) on 16 vCPUs (Intel Xeon).", "r²SCAN relaxation (14 atoms, 48 k-points, 6 steps): 12 s on 16 vCPUs (Intel Xeon).", "r²SCAN single point with band energies, 2 runs (14 atoms, 48 k-points): 7 s (bands at 38 k-points) and 10 s (bands at 155 k-points) on 16 vCPUs (Intel Xeon).", "Together these used 14 vCPU-minutes."]}}